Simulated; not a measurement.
{"formula": "HfTiSb", "space_group": "P4/nmm", "property": "electric field gradients and quadrupole couplings", "method": {"name": "r²SCAN", "program": "dft", "known_error": "In our tests on 74 crystals, 83 quadrupole couplings of various elements lay typically 10% from the measured ones, and within 25% four times in five, though small ones can be far off."}, "notes": ["The gradients are for atoms at rest. Vzz is the tensor's principal value of largest size. A coupling is the size of eQVzz/h, for the isotope's tabulated quadrupole moment Q (Stone, IAEA, INDC(NDS)-0833, 2021).", "Spin–orbit coupling is left out, which can move the gradients at and beside Hf and Sb. In our tests it moved some heavy elements' by next to nothing, and Bi's in Bi₂Se₃ by over half."], "caution": "Some of these results are doubtful; see the notes after them.", "structure": {"origin_choice": 2, "cell": {"a": 3.916, "c": 7.859}, "sites": [["Hf", "2c", 0.25, 0.25, 0.3703], ["Ti", "2a", 0.75, 0.25, 0], ["Sb", "2c", 0.25, 0.25, 0.7439]], "relaxed_in": "r²SCAN", "starting_structure": "a calculated one from the Alexandria database"}, "values": {"sites": {"Hf": {"Vzz_1e21_V_per_m2": -12.6, "asymmetry": 0.0, "isotope": "177Hf", "quadrupole_coupling_size_MHz": 1025, "highest_NQR_line_MHz": 220}, "Ti": {"Vzz_1e21_V_per_m2": 2.17, "asymmetry": 0.0, "isotope": "49Ti", "quadrupole_coupling_size_MHz": 13.0, "highest_NQR_line_MHz": 2.78}, "Sb": {"Vzz_1e21_V_per_m2": 0.6, "asymmetry": 0.0, "Vzz_axis": "along c (towards a neighbouring Hf)", "isotope": "121Sb", "quadrupole_coupling_size_MHz": 7.83, "highest_NQR_line_MHz": 2.35}}}, "ground_state": {"method": "r²SCAN", "program": "dft", "energy_above_hull_meV_per_atom": 0, "magnetic_order": "none"}, "notes_on_the_results": {"notes": ["By Löwdin's projections, Sb's p orbital along the axis of Vzz holds 1.27 electrons, and the two across it 1.25 each on average. These counts move charge from anions to cations, so they compare only between sites with like neighbours, and to about 0.03 electron. In our tests an imbalance of under 0.2 electron followed the gradient poorly.", "At Hf and Ti, a coarser mesh of k-points may change the gradient by up to a quarter, or by 0.04 × 10²¹ V/m² where it is small."]}, "run_times": {"this_property": ["r²SCAN single point with electric field gradients (6 atoms, 3,150 k-points): 14 s on 16 vCPUs (AMD EPYC).", "r²SCAN single point with electric field gradients (6 atoms, 1,536 k-points): 25 s on 4 vCPUs (AMD EPYC).", "r²SCAN single point (6 atoms, 810 k-points): 20 s on 4 vCPUs (AMD EPYC).", "Together these used 6.7 vCPU-minutes."]}}